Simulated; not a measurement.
{"formula": "Rb2AgHgCl6", "space_group": "P2_1/c", "property": "magnetic ground state among collinear orders", "method": {"name": "r²SCAN+rVV10", "program": "dft", "known_error": "On insulators without a U in our tests, it told rightly whether a magnet has a net moment or is an antiferromagnet in 124 of 135, missed measured ordered moments by 0.4 μB on average, and gave an order to 9 of 22 that really have none. Its competing phases and elements may have used any of our builds. Put on one zero, their energies agreed within 0.13 meV per atom in nine of ten, but about one magnetic run in fifty ended in another state."}, "notes": ["The moments are spins alone, and a site's is that within a sphere whose radius is about 0.4 of its atom's shortest bond.", "A label such as Cl1 counts that element's sites, in the structure's order.", "The values with spin–orbit coupling rest on a further run, with no atom moved and the spins started along c. All the others leave it out.", "Without a U, the gap in r²SCAN+rVV10 of a compound with moments on an open d shell can be several times too narrow."], "caution": "Some of these results are doubtful; see the notes after them.", "structure": {"cell": {"a": 7.536, "b": 7.173, "c": 12.688, "beta": 125.2}, "sites": [["Rb", "4e", 0.2493, 0.03, 0.7491], ["Ag", "2a", 0, 0, 0], ["Hg", "2d", 0.5, 0, 0.5], ["Cl", "4e", 0.1735, 0.005, 0.2339], ["Cl", "4e", 0.2284, 0.7324, 0.0282], ["Cl", "4e", 0.3353, 0.2354, 0.0291]], "relaxed_in": "r²SCAN+rVV10", "starting_structure": "a calculated one from the Alexandria database"}, "values": {"magnetic_order": "antiferromagnetic", "kind_of_order_is_decided_in_this_method": true, "net_moment_μB_per_formula_unit": 0.0, "site_moments_μB": {"Ag": [0.31, -0.31], "Cl1": [0.1, -0.1], "Cl2": [0.1, -0.1]}, "with_spin_orbit": {"sizes_of_spin_moments_μB": {"Ag": 0.31}}, "without_it_on_the_same_k_points": {"sizes_of_spin_moments_μB": {"Ag": 0.31}}, "list_of_orders": [{"order": "the ground state's order (spins opposed in none of the Ag–Ag pairs at 7.17 Å, all at 7.29 Å and none at 7.40 Å)", "energy_meV_per_magnetic_atom": -22}, {"order": "spins opposed in none of the Ag–Ag pairs at 7.17 Å, none at 7.29 Å and all at 7.40 Å", "energy_meV_per_magnetic_atom": -21}, {"order": "spins opposed in none of the Ag–Ag pairs at 7.17 Å, half at 7.29 Å and half at 7.40 Å", "energy_meV_per_magnetic_atom": -14.3}, {"order": "parallel spins", "energy_meV_per_magnetic_atom": 0}, {"order": "spins opposed in all of the Ag–Ag pairs at 7.17 Å, half at 7.29 Å and half at 7.40 Å", "energy_meV_per_magnetic_atom": 1.1}]}, "ground_state": {"method": "r²SCAN+rVV10", "program": "dft", "energy_above_hull_meV_per_atom": 28}, "notes_on_the_results": {"notes": ["By their coarse meshes of k-points, the list's energies can be several meV off.", "Spins are parallel out to 7.17 Å, and opposed in all of the Ag–Ag pairs at 7.29 Å and in none at 7.40 Å. The spins form alternating (1 0 −2) layers, 6.0 Å apart.", "This is the lowest state found from seven collinear starts. The list's distances and energies, per Ag, are from rougher runs with fewer k-points, on the structure relaxed from parallel spins. With the full k-points, and relaxed only where that promised a gain, this state lies 24 meV per Ag below parallel spins. Relaxing this order promised next to no gain, so its structure is the one to which the parallel start relaxed. The list leaves out further states, from +3.6 up. In the list, the states at 0 and +1.1 are metals.", "The ground state's band edges weren't searched for again with spin–orbit coupling, so its gap with that may be too wide."]}}